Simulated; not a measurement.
{"formula": "RbTcI6", "space_group": "C2/m", "property": "relaxed structure and formation energy", "method": {"name": "r²SCAN+rVV10", "program": "dft"}, "notes": ["A learned potential took the relaxation's first steps, and DFT finished it. No distortion of lower symmetry was looked for, except any that an order of spins or orbitals brings, so the crystal may be unstable against one.", "The values with spin–orbit coupling rest on a further run, with no atom moved and the spins started along c. All the others leave it out.", "The hull is built from a list of measured and predicted phases of these elements, in the same method. Most of those were relaxed by a learned potential and then loosely by DFT, which in a few left the potential's cell as it was.", "In our tests the cohesive energies of 22 transition metals missed by 0.4 eV per atom on average, and a compound carries its elements' errors in proportion.", "The density takes Tc's mass number as 98.", "The states at the Fermi level are averaged over about 0.1 eV.", "A label such as I1 counts that element's sites, in the structure's order.", "The formation energy is relative to bcc Rb, hcp Tc and solid I₂.", "Our list of phases has no other structure of this formula, so none was compared.", "Technetium has no stable isotope, so this crystal is radioactive.", "Without a U, r²SCAN+rVV10 can turn an insulating oxide or halide with moments into a metal.", "r²SCAN+rVV10 can give a metal moments that are too large, or that the real one lacks, and can choose the wrong order."], "structure": {"cell": {"a": 11.493, "b": 7.503, "c": 9.493, "beta": 125.5}, "sites": [["Rb", "2a", 0, 0, 0], ["Tc", "2c", 0, 0, 0.5], ["I", "4i", 0.2376, 0, 0.5036], ["I", "8j", 0.1201, 0.2517, 0.7542]], "relaxed_in": "r²SCAN+rVV10", "before_relaxation": {"source": "a calculated one from the Alexandria database", "space_group": "C2/m", "cell": {"a": 11.989, "b": 7.569, "c": 9.628, "beta": 125.31}, "sites": [["Rb", "2a", 0, 0, 0], ["Tc", "2c", 0, 0, 0.5], ["I", "4i", 0.2287, 0, 0.5039], ["I", "8j", 0.1145, 0.2515, 0.7508]]}}, "values": {"formation_energy_eV_per_atom": -0.499, "energy_above_hull_meV_per_atom": 92, "cohesive_energy_eV_per_atom": 2.52, "band_gap_eV": 0.0, "states_at_fermi_level_per_eV_per_atom": 0.36, "unenhanced_sommerfeld_coefficient_mJ_per_K2_per_mol_of_atoms": 0.85, "density_g_per_cm3": 4.71, "volume_Å3_per_atom": 41.65, "magnetic_order": "ferromagnetic", "kind_of_order_is_decided_in_this_method": true, "net_moment_μB_per_formula_unit": 2.73, "formation_energy_with_spin_orbit_eV_per_atom": -0.501, "band_gap_with_spin_orbit_eV": 0.0, "states_at_fermi_level_with_spin_orbit_per_eV_per_atom": 0.39, "dimensions_of_bonding": 3, "is_polar": false, "nearest_neighbours_Å": {"Tc–I": 2.71, "Rb–I": 3.83}, "neighbours": {"Rb": "10 I (4 at 3.83, 2 at 3.89 and 4 at 4.02 Å)", "Tc": "6 I (2 at 2.71 and 4 at 2.72 Å) [TcI₆ octahedron]", "I1": "1 Tc at 2.71 Å and 1 Rb at 3.89 Å", "I2": "1 Tc at 2.72 Å and 2 Rb at 3.83 and 4.02 Å"}, "lowest_mixture_of_other_formulas": [{"formula": "Rb2TcI6", "space_group": "Fm-3m", "share_of_atoms": 0.562, "formation_energy_eV_per_atom": -0.931, "structure_is_from": "the Materials Project"}, {"formula": "TcI4", "space_group": "Pbca", "share_of_atoms": 0.312, "formation_energy_eV_per_atom": -0.215, "structure_is_by_analogy": true}, {"formula": "I2", "share_of_atoms": 0.125}], "energy_above_that_mixture_meV_per_atom": 92}, "notes_on_the_results": {"on_the_method": {"known_error": "On compounds with a large volume per atom in our tests, it missed measured formation enthalpies by 0.06 eV per atom and volumes by 1.7% on average. Its competing phases and elements may have used any of our builds. Put on one zero, their energies agreed within 0.13 meV per atom in nine of ten, but about one magnetic run in fifty ended in another state."}}, "run_times": {"relaxation_and_ground_state": ["The learned potential PET-MAD, first guess at the structure, which DFT may not use (8 atoms): 12 s on 4 vCPUs (AMD EPYC).", "r²SCAN+rVV10 single point, 2 runs (8 atoms): 15 s (100 k-points, light settings) and 30 s (36 k-points, spin-polarised) on 4 vCPUs (Intel Xeon).", "r²SCAN+rVV10 single point, 8 runs (spin-polarised, light settings): from 10 s (8 atoms, 96 k-points) to 22 s (16 atoms, 64 k-points) on 16 vCPUs, summing to 1.9 min.", "r²SCAN+rVV10 relaxation, 6 runs (spin-polarised): from 47 s (8 atoms, 120 k-points, 7 steps) to 2.5 min (32 atoms, 96 k-points, 4 steps) on 16 vCPUs (Intel Xeon), summing to 9.2 min.", "r²SCAN+rVV10 single point with band energies (8 atoms, 384 k-points, bands at 179 k-points, spin-polarised): 52 s on 16 vCPUs (Intel Xeon).", "r²SCAN+rVV10 single point with density of states (8 atoms, 63 k-points, 504-point k-mesh for the density of states, spin-polarised): 16 s on 16 vCPUs (AMD EPYC).", "r²SCAN+rVV10+SOC single point with density of states (8 atoms, 63 k-points, 504-point k-mesh for the density of states): 2.6 min on 16 vCPUs (Intel Xeon).", "Together these used 4.0 vCPU-hours."]}}